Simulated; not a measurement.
{"formula": "C16H8S4Se4", "space_group": "P-1", "property": "orbital make-up of the electronic states", "method": {"name": "r²SCAN+rVV10, with Löwdin's projections of the states", "program": "our DFT code", "known_error": "In our tests on 61 crystals, our DFT code and VASP agreed within 0.05 eV on a centre and 1 point on a share nine times in ten, but another choice of orbitals often changes a share by 10 to 60% of itself, and typically moves a centre by 0.1 eV, or by 0.3 for an early metal's d and 0.7 for a metal's p."}, "notes": ["Our DFT code projects the states on free atoms' orbitals, made orthogonal by Löwdin's method, and our own script averages over energy, so counts and shares are approximate.", "A shell's centre is the mean energy of the middle 80% of its filled states, over all its element's atoms, and its marks are the means around their 10% and 90% points. Its count includes its share of the bonds, so a formally empty shell has one too.", "Energies are from the valence-band top, and states are counted down to −12 eV, or −17 for C 2p, Se 4p and S 3p. A shell may have gaps between its marks, so its centre is a mean and needn't be a level. Weight in a distant band can pull a mark far out, and the centre too.", "The shares of the highest filled and the lowest empty state are means over any states that are degenerate with them. Those within 0.3 eV can differ, since a flatter band nearby can outweigh that state.", "The rest of the states lies in shells that aren't named, such as most elements' outer s, or in no orbital, as between the atoms.", "These states are calculated without spin–orbit coupling, which would split Se 4p.", "The remaining notes are on the crystal's structure and ground state.", "In a crystal of molecules, the gap in r²SCAN+rVV10 was typically 35 to 45% narrower than by G₀W₀ in our tests."], "values": {"filled_shells": {"C 2p": {"electrons_per_atom": 3.1, "centre_eV": -5.56, "lower_mark_eV": null, "upper_mark_eV": -1.3}, "H 1s": {"electrons_per_atom": 0.7, "centre_eV": -6.6, "lower_mark_eV": -9.2, "upper_mark_eV": -4.2}, "Se 4p": {"electrons_per_atom": 3.9, "centre_eV": -3.04, "lower_mark_eV": -7.7, "upper_mark_eV": -0.4}, "S 3p": {"electrons_per_atom": 3.9, "centre_eV": -4.12, "lower_mark_eV": -9.2, "upper_mark_eV": -1.4}}, "shares_within_0.3_eV_of_the_valence_band_top_percent": {"Se 4p": 51, "C 2p": 43, "S 3p": 4, "the rest": 2}, "shares_within_0.3_eV_of_the_conduction_band_bottom_percent": {"C 2p": 60, "S 3p": 15, "Se 4p": 8, "H 1s": 1, "the rest": 16}, "shares_of_the_highest_filled_state_percent": {"Se 4p": 52, "C 2p": 41, "S 3p": 5, "the rest": 2}, "shares_of_the_lowest_empty_state_percent": {"C 2p": 62, "S 3p": 14, "Se 4p": 7, "H 1s": 1, "the rest": 16}}, "structure": {"cell": {"a": 6.21, "b": 7.888, "c": 9.637, "alpha": 97.35, "beta": 93.7, "gamma": 91.36}, "sites": [["C", "2i", 0.0329, 0.283, 0.0586], ["C", "2i", 0.0332, 0.2142, 0.9158], ["C", "2i", 0.1603, 0.7687, 0.1578], ["C", "2i", 0.1611, 0.648, 0.9078], ["C", "2i", 0.2483, 0.2087, 0.3975], ["C", "2i", 0.3421, 0.0586, 0.3501], ["C", "2i", 0.3723, 0.3547, 0.3758], ["C", "2i", 0.4404, 0.6861, 0.6875], ["H", "2i", 0.0932, 0.213, 0.4427], ["H", "2i", 0.1696, 0.2824, 0.1339], ["H", "2i", 0.1699, 0.1535, 0.8688], ["H", "2i", 0.324, 0.4853, 0.4018], ["Se", "2i", 0.2266, 0.5292, 0.7322], ["Se", "2i", 0.2313, 0.8329, 0.3529], ["S", "2i", 0.343, 0.6663, 0.0521], ["S", "2i", 0.413, 0.9042, 0.7169]], "relaxed_in": "r²SCAN+rVV10", "starting_structure": "a measured one from the Crystallography Open Database"}, "ground_state": {"method": "r²SCAN+rVV10", "program": "our DFT code", "energy_above_hull_meV_per_atom": 318, "magnetic_order": "none"}, "notes_on_the_results": {"notes": ["Part of C 2p lies far down, among the s bands, which pull its lower mark down to −12.1 eV, so that isn't given as a value."]}, "run_times": {"this_property": ["Our DFT code, r²SCAN+rVV10 single point with density of states (32 atoms, 48 k-points, 378-point k-mesh for the density of states): 82 s on 16 vCPUs (AMD EPYC)."]}}